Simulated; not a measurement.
{"formula": "La8CuIn2", "space_group": "C2/m", "property": "orbital make-up of the electronic states", "method": {"name": "r²SCAN, with Löwdin's projections of the states", "program": "our DFT code", "known_error": "In our tests on 61 crystals, our DFT code and VASP agreed within 0.05 eV on a centre and 1 point on a share nine times in ten, but another choice of orbitals often changes a share by 10 to 60% of itself, and typically moves a centre by 0.1 eV, or by 0.3 for an early metal's d and 0.7 for a metal's p."}, "notes": ["Our DFT code projects the states on free atoms' orbitals, made orthogonal by Löwdin's method, and our own script averages over energy, so counts and shares are approximate.", "A shell's centre is the mean energy of the middle 80% of its filled states, over all its element's atoms, and its marks are the means around their 10% and 90% points. Its count includes its share of the bonds, so a formally empty shell has one too.", "Energies are from the Fermi level, and states are counted down to −12 eV, or −17 for La 5d, In 5s and In 5p. A shell may have gaps between its marks, so its centre is a mean and needn't be a level. Weight in a distant band can pull a mark far out, and the centre too.", "Densities of states are of both spins, and are converged to about 5%, except beside narrow peaks and in dips. Those at the Fermi level are averaged over about 0.1 eV, so beside a steep edge they take in its tail.", "The rest of the states lies in shells that aren't named, such as most elements' outer s, or in no orbital, as between the atoms. Most metals' empty p shells aren't projected on, so their neighbours' counts and shares take in part of that weight.", "The d shell of La is wide enough to take in part of the neighbours' states, so its weight in the filled states and at the Fermi level can be too high.", "The f shell of La is empty in the free atom, so its count is mixed in from other states, and its weight in the filled states and at the Fermi level depends much on the projection.", "These states are calculated without spin–orbit coupling, which would split In 5p."], "structure": {"cell": {"a": 19.202, "b": 5.518, "c": 6.93, "beta": 107.46}, "sites": [["La", "4i", 0.0911, 0, 0.4282], ["La", "4i", 0.153, 0, 0.9476], ["La", "4i", 0.2886, 0, 0.7503], ["La", "4i", 0.4931, 0, 0.2187], ["Cu", "2a", 0, 0, 0], ["In", "4i", 0.3247, 0, 0.3025]], "relaxed_in": "r²SCAN", "starting_structure": "a calculated one from the Alexandria database"}, "values": {"filled_shells": {"La 5d": {"electrons_per_atom": 2.3, "centre_eV": -1.24, "lower_mark_eV": -3.6, "upper_mark_eV": -0.3}, "La 4f": {"electrons_per_atom": 0.1, "centre_eV": -0.85, "lower_mark_eV": -2.7, "upper_mark_eV": -0.1}, "Cu 3d": {"electrons_per_atom": 9.6, "centre_eV": -3.28, "lower_mark_eV": -3.4, "upper_mark_eV": -3.1}, "In 5s": {"electrons_per_atom": 1.1, "centre_eV": -5.4, "lower_mark_eV": -5.7, "upper_mark_eV": -4.9}, "In 5p": {"electrons_per_atom": 2.1, "centre_eV": -1.42, "lower_mark_eV": -2.1, "upper_mark_eV": -0.6}}, "states_at_the_fermi_level_per_eV_per_atom": 0.79, "mean_states_per_eV_per_atom_in_ranges_from_the_fermi_level": {"−1.5 to 0 eV": 1.07, "−0.3 to 0 eV": 0.87, "0 to 0.3 eV": 0.87, "0 to 1.5 eV": 1.52}, "shares_at_the_fermi_level_percent": {"La 5d": 74, "La 4f": 9, "In 5p": 5, "Cu 3d": 1, "the rest": 10}, "states_at_the_fermi_level_per_eV_per_atom_of_its_element": {"La 5d": 0.8, "La 4f": 0.098, "Cu 3d": 0.1, "In 5s": 0.016, "In 5p": 0.21}}, "ground_state": {"method": "r²SCAN", "program": "our DFT code", "energy_above_hull_meV_per_atom": 20, "magnetic_order": "none"}, "notes_on_the_results": {"notes": ["Within 1.5 eV of the Fermi level the density of states, per eV and atom and averaged over about 0.1 eV, is highest (2.98) at the upper end of that range. Within 1.5 eV of the Fermi level it is lowest (0.79) at the Fermi level."]}, "run_times": {"this_property": ["Our DFT code, r²SCAN single point with density of states (11 atoms, 294 k-points, 1,690-point k-mesh for the density of states): 1.8 min on 16 vCPUs (AMD EPYC)."]}}